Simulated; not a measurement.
{"formula": "CePtAl2", "space_group": "Cmcm", "property": "a calculation that gave no result", "of": {"calculation": "a slab", "settings": {"faces": 3, "most_electrons": 2100, "hybrid_electrons": 1200, "states": true, "thickness": 12, "hybrid": false}, "face": "(1 0 0)", "cut": "2 of 2"}, "method": {"name": "a slab, for the crystal as relaxed in r²SCAN", "program": "dft"}, "notes": ["The remaining notes are on the crystal's structure and ground state.", "r²SCAN leaves the 4f electron of trivalent Ce at the Fermi level, which can make an insulator a metal. A partly filled 4f shell has several states in r²SCAN, and a calculation can end in one that is up to 0.1 eV per atom above the lowest.", "r²SCAN can give a metal moments that are too large, or that the real one lacks, and can choose the wrong order."], "caution": "Some of these results are doubtful; see the notes after them.", "structure": {"cell": {"a": 4.223, "b": 11.124, "c": 7.067}, "sites": [["Ce", "4c", 0, 0.0572, 0.25], ["Pt", "4c", 0, 0.7824, 0.25], ["Al", "8f", 0, 0.3348, 0.0577]], "relaxed_in": "r²SCAN", "starting_structure": "a calculated one from the Materials Project"}, "ground_state": {"method": "r²SCAN", "program": "dft", "energy_above_hull_meV_per_atom": 0, "magnetic_order": "antiferromagnetic", "kind_of_order_is_decided_in_this_method": false}, "notes_on_the_results": {"notes": ["Those differ slightly, which adds to the error of any difference between the runs, and can by itself fail a check.", "The slab of (1 0 0) gave no values. A run needed more time or memory than it was given.", "The remaining notes are on the crystal's structure and ground state.", "The magnetic order is undecided, since the lowest states are too close to rank with confidence."]}, "run_times": {"this_calculation": ["The learned potential PET-OMat, first guess at the structure, which DFT may not use (16 atoms): 7 s on 4 vCPUs (AMD EPYC).", "The learned potential PET-OMat, screening and relaxations of candidate slabs, 3 runs (at most 96 atoms): from 49 s (1 face) to 2.7 min (14 faces) on 16 vCPUs, summing to 4.7 min.", "r²SCAN relaxation in a fixed cell (32 atoms, 30 k-points, spin-polarised, cell with vacuum, 6 steps): 14 min on 16 vCPUs (Intel Xeon).", "r²SCAN relaxation in a fixed cell (80 atoms, 12 k-points, spin-polarised, cell with vacuum, 6 steps): 4.5 h on 32 vCPUs (AMD EPYC).", "r²SCAN single point, with its SCF unconverged (32 atoms, 56 k-points, spin-polarised, cell with vacuum): 17 min on 16 vCPUs (Intel Xeon).", "r²SCAN single point, with its SCF unconverged, 2 runs (80 atoms, 24 k-points, spin-polarised, cell with vacuum): 48 min to 1.7 h each on 32 vCPUs (Intel Xeon).", "r²SCAN single point (32 atoms, 56 k-points, spin-polarised, cell with vacuum): 41 min on 32 vCPUs (Intel Xeon).", "r²SCAN single point, 2 runs (16 atoms, spin-polarised): 5.2 min (672 k-points) and 7.5 min (700 k-points) on 16 vCPUs.", "r²SCAN relaxation in a fixed cell, with its SCF unconverged, 3 runs (80 atoms, 12 k-points, spin-polarised, cell with vacuum): 28 min to 2.0 h each on 32 vCPUs (Intel Xeon), summing to 3.9 h.", "r²SCAN single point, out of memory (80 atoms, 24 k-points, spin-polarised, cell with vacuum): 3 s on 32 vCPUs (Intel Xeon).", "r²SCAN relaxation in a fixed cell, out of memory (80 atoms, 12 k-points, spin-polarised, cell with vacuum): 3 s on 32 vCPUs (Intel Xeon).", "r²SCAN relaxation in a fixed cell (32 atoms, 35 k-points, spin-polarised, cell with vacuum, 7 steps): 3.6 min on 16 vCPUs (Intel Xeon).", "r²SCAN single point (32 atoms, 70 k-points, spin-polarised, cell with vacuum): 3.4 min on 16 vCPUs (Intel Xeon).", "Together these used 386 vCPU-hours."]}}